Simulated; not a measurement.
{"formula": "CaHfRu6B4", "space_group": "Pmmm", "property": "Bader charges", "method": {"name": "r²SCAN, with Bader's analysis of the density", "program": "our DFT code", "known_error": "In our tests on over 100 crystals, our DFT code's and VASP's mean charges of an element differed by 0.01 e in the median, and by about 0.3 e at most, in perchlorates, where our DFT code's match a calculation with all the electrons."}, "notes": ["Sites are numbered by element in the order of the structure's list, and are given only where an element's atoms differ by 0.05 e or more.", "A Bader charge is not an oxidation state: in a salt it's usually smaller, and in an alloy it also counts how the atoms share the space.", "Our own script averages the atoms' charges, and gives any maximum of the density on a bond between two like atoms of a non-metal or metalloid to those atoms.", "Electrons between the atoms, as in an electride, count as an atom's unless the density has a maximum there.", "The values leave out spin–orbit coupling."], "structure": {"cell": {"a": 2.975, "b": 5.509, "c": 9.392}, "sites": [["Ca", "1a", 0, 0, 0], ["Hf", "1g", 0, 0.5, 0.5], ["Ru", "1d", 0.5, 0, 0.5], ["Ru", "1f", 0.5, 0.5, 0], ["Ru", "4v", 0.5, 0.2635, 0.2652], ["B", "2q", 0, 0, 0.3286], ["B", "2r", 0, 0.5, 0.1648]], "relaxed_in": "r²SCAN", "starting_structure": "a calculated one, made by putting other elements into a structure from the Materials Project or the Crystallography Open Database and relaxing it with the learned potential PET-OMat"}, "values": {"mean_charges_e": {"Ca": 1.35, "Hf": 1.72, "Ru": -0.33, "B": -0.27}, "charges_of_unlike_sites_e": {"Ru1": -0.28, "Ru2": -0.32, "Ru3": -0.35}, "mean_basin_volumes_Å3": {"Ca": 12.6, "Hf": 13.3, "Ru": 16.1, "B": 7.9}}, "ground_state": {"method": "r²SCAN", "program": "our DFT code", "energy_above_hull_meV_per_atom": 65, "magnetic_order": "none"}, "run_times": {"this_property": ["Our DFT code, r²SCAN single point with Bader charges (12 atoms, 576 k-points): 2.0 min on 4 vCPUs (Intel Xeon)."]}}